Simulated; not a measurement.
{"fragment": "MoO2Br2", "formula": "MoO2Br2", "covered_by": "H*, 12 in the cell, or 10.8 a nm²", "face": "Mo(321)", "about": "Part of a network of reactions for the thermal atomic layer deposition of Mo on itself. The slab was cut from the crystal at rev-vdW-DF2's lattice (a = 3.149 Å), and is 8.2 Å thick, with its lowest 45% of atoms held. It has narrow (110) terraces, between close-packed steps. In rev-vdW-DF2's tests of this slab with Cl, CO and an adatom, a finer k-mesh than the energies' moved an energy of adsorption by up to 0.02 eV (0.9%), a wider cell (where the site was the same) by 0.010 eV (0.5%), and more held layers by 0.007 eV (0.4%), where the percentages are of those energies' mean size.", "method": "Plane-wave PAW DFT in our DFT code. rev-vdW-DF2 made the structures and vibrations, from starts that learned potentials proposed, and r²SCAN+rVV10, optB88-vdW and RPBE are single points on those structures. optB88-vdW is close kin to rev-vdW-DF2, so their agreement shows little. RPBE has no dispersion, so it binds large fragments too weakly, to the slab and to each other. A star marks what is adsorbed. Energies are electronic, with no zero-point energy unless they say so. PET-MAD ran with D3 dispersion. The slab is Mo66, with its lowest 30 atoms held, in a cell of 1.11 nm² by 25 Å, with a dipole correction. Its k-mesh is 2×2 shifted for structures and 3×3 for energies, which are extrapolated from a Gaussian smearing of 0.2 eV. Each energy had a search for lower electronic states. rev-vdW-DF2's also tested for a magnet, and the other methods have spin only where it found one. In a bond or a structure the slab's atoms are marked (s) and the layer's (l), and z is from the slab's highest atom under the layer alone. Atoms count as bonded within 1.22 times the sum of their covalent radii plus 0.1 Å, and hollows of different stacking aren't told apart. Wavenumbers are with the slab held still, so by the reduced mass the stretch of a bond to one of its atoms is too low, by up to about half where that atom is much the lighter. The layer is held still too, so the stretch of a heavy atom's bond to one of its light atoms can be several times too low. The layer's copies are spectators, and whatever the equation names is added to them. Every structure has that same count, which stay whole on the slab but are arranged anew, and its energy is taken against the layer alone, as its own search arranged it, which needn't be the lowest way. What is added can squeeze the spectators into the rest of a small cell, which can cost more than on a wide face at this coverage. Only a metal atom that is added, bare or in a complex, may bond to spectators, and not if one of its ligands is their like. Any other bond to one counts as another species, and so as another step. Whether such a layer would form, or last at a process's temperature, isn't tested here.", "the_layer_alone_in_rev-vdW-DF2": {"copies_by_their_bonds": {"H to 3 Mo": 6, "H to 2 Mo": 6}}, "known_errors": ["Against 9 binding energies of H, O and small molecules on Ru, Rh and Ir, derived from measurements, the mean absolute error was 0.33 eV (29% of the mean size) in rev-vdW-DF2, 0.49 (43%) in r²SCAN+rVV10, 0.33 (29%) in optB88-vdW and 0.29 (25%) in RPBE. In rev-vdW-DF2, all of them were too strong. RPBE's error is mostly that of NH₃ and two alkanes, which it binds too weakly or not at all. In rev-vdW-DF2, 7 differences between them of over 0.2 eV (0.61 on average) were 25% off, and 100% had the right sign. So rev-vdW-DF2 missed our pass mark (0.2 eV and 25%, with differences under 50% off and 85% right in sign). Trends between faces are barely tested. No measured case had a halogen, a precursor or a large ligand, or was on Mo or a compound.", "In all 26 whole reactions that were checked against tabulated enthalpies (of metal halides, carbonyls and RuO₄), all four methods put the way from the gaseous precursor to the film too far uphill, by a mean 1.6 to 1.9 eV a molecule (47% to 57% of the mean size). Their spread doesn't show this error, and how it's shared among the steps is unknown.", "That check is of clean faces. Among spectators only two values were checked, water's binding among O on Ru and CO's barrier to burning among O on Rh (with 0.44 of a layer, against the measured 0.5), and the mean absolute error was 0.18 eV (20% of the mean size) in rev-vdW-DF2, 0.33 (37%) in r²SCAN+rVV10, 0.18 (21%) in optB88-vdW and 0.27 (30%) in RPBE. These are too few for a pass.", "A lower arrangement may exist. A fragment that is no step's reactant has seldom had such a start.", "Of 161 random states and tops on covered faces, a search twice as long from another seed found one lower by over 0.1 eV for 29 (18%), by 1.12 eV at most, and only a higher one for 25. It found one for 1 of the 2 that had none.", "In 14 random cases with no spin in the narrower cells, VASP's r²SCAN+rVV10 gave the saddles' heights over their two ends within 0.008 eV of this program's on average (1.0% of their mean size), and 0.04 eV at worst."], "search": "The learned potential PET-MAD relaxed 56 starts, and then 32 changes to the lowest. The starts brought the free molecule down onto the layer or into a hole in it, or took its poses from the clean face, so a lower form may lie behind a barrier. Some were set aside, as it broke up (14 starts). Another learned potential relaxed the lowest again. DFT relaxed 5 of the proposed structures.", "reaction": "MoO2Br2(g) → MoO2Br2*", "its_energy_eV": {"covered": {"rev-vdW-DF2": -5.02, "r²SCAN+rVV10": -5.62, "optB88-vdW": -4.82, "RPBE": -2.65, "range": "2.97 eV, 66% of their mean size (0.80 eV without RPBE)", "signs": "agree"}, "clean": {"rev-vdW-DF2": -6.47, "r²SCAN+rVV10": -7.16, "optB88-vdW": -6.38, "RPBE": -4.41}}, "rise_from_the_clean_face_eV": {"rev-vdW-DF2": 1.45, "r²SCAN+rVV10": 1.54, "optB88-vdW": 1.56, "RPBE": 1.76, "range": "0.31 eV, 20% of their mean size (0.11 eV without RPBE)", "signs": "agree"}, "entrance": "PET-MAD pressed the molecule through the layer onto the slab and lifted it off in several ways, and DFT relaxed only the highest point of the lowest one or two, with the height of its centre held and springs that keep its bonds from stretching far, which can raise it. A point whose layer then moved by over 0.8 Å is passed over, so the easiest way in may be lower. It lay 3.9 Å from the slab, and at -0.36 eV against the free molecule in rev-vdW-DF2. So no clear barrier over the gas was seen, but the potential may hide one further in.", "in_rev-vdW-DF2": {"bonded": "Mo to 6 Mo; Br to 1 Mo; Br to 2 Mo; O to 2 Mo; O to 3 Mo", "bonded_on_the_clean_face": "Mo to 6 Mo; Br to 3 Mo; Br to 1 Mo; O to 2 Mo (×2)", "bonds_to_the_slab_Å": {"Mo1–Mo(s)": [2.48, 2.61, 2.64, 3.13, 3.28, 3.3], "Br2–Mo(s)": [2.73], "Br3–Mo(s)": [2.59, 2.66], "O4–Mo(s)": [1.97, 2.15], "O5–Mo(s)": [2.09, 2.13, 2.23]}, "own_bonds_Å": {"Mo1–Br2": 2.63, "Mo1–Br3": 3.13, "Mo1–O4": 2.02, "Mo1–O5": 2.04}, "bader_charge_e": -2.11, "bader_charges_e": {"Mo1": 0.95, "Br2": -0.47, "Br3": -0.44, "O4": -1.04, "O5": -1.11}, "work_function_eV": {"the_layer_alone": 5.1, "with_it": 5.0}, "wavenumbers_cm-1": "32 66 87 112 117 153 163 175 204 279 340 408 467 499 509", "to_the_nearest_spectators_Å": ["O4–H(l) 2.72", "O5–H(l) 2.76", "O5–H(l) 2.86"], "structure_Å": "Mo1 0.00 0.00 0.70; Br2 2.31 -0.16 1.95; Br3 -2.73 -0.04 2.23; O4 -0.37 -1.87 1.38; O5 -0.73 1.86 0.28; Mo(s) 0.06 -0.67 -1.68; Mo(s) -1.93 1.17 -1.47; Mo(s) 1.06 1.83 -0.87; Mo(s) 2.99 -0.08 -0.69; Mo(s) 0.15 -3.21 0.04; Mo(s) -2.06 -1.49 0.11; Mo(s) -4.04 0.47 0.06; Mo(s) -0.93 3.68 -0.73; H(l) 1.65 -3.67 1.12; H(l) 0.25 4.37 0.86; H(l) -2.84 3.76 -0.01"}, "doubts": ["Some of these results are doubtful; see the notes after them."], "notes_on_the_results": {"doubts": ["On PET-MAD 14 of 56 starts of MoO2Br2* broke up, so it may split where it reaches the slab, as most of those starts put it in a ready hole in the layer. Its state is only the lowest that stayed whole.", "In MoO2Br2* one Mo–Br bond is 3.13 Å, against another's 2.63, so that ligand has nearly left.", "In rev-vdW-DF2 1 of 5 starts of MoO2Br2* on the clean face didn't stay as they were. The lowest of those became MoO2Br* + Br*, 0.12 eV below the given state, which may be short-lived.", "On PET-MAD 83 of 112 starts of MoO2Br2* on the clean face broke up, so it may split as it lands. Its state is only the lowest that stayed whole."]}, "run_times": ["a search for a fragment's layers with the learned potential PET-MAD (92 atoms): 1,230 s on 16 vCPUs (AMD EPYC).", "anneals by molecular dynamics, and relaxations with a learned potential, and not DFT (78 atoms): 112 s on one shared H100.", "relaxations with a learned potential, and not DFT, 2 runs (78 to 83 atoms): 1 s each on one shared H100.", "rev-vdW-DF2 relaxation of a slab in our DFT code, 9 runs (78 to 83 atoms): 66 to 395 s each on 16 vCPUs (AMD EPYC, Intel Xeon).", "rev-vdW-DF2 single point on a slab in our DFT code, with a search for lower electronic states, 8 runs (78 to 83 atoms): 27 to 904 s each on 16 vCPUs (AMD EPYC, Intel Xeon).", "a search for a fragment's poses with the learned potential PET-MAD (71 atoms): 907 s on 16 vCPUs (Intel Xeon).", "a search for a fragment's poses among spectators with the learned potential PET-MAD (83 atoms): 782 s on 16 vCPUs (Intel Xeon).", "r²SCAN+rVV10 single point on a slab in our DFT code, with a search for lower electronic states, 4 runs (78 to 83 atoms): 158 to 670 s each on 16 vCPUs (AMD EPYC, Intel Xeon).", "optB88-vdW single point on a slab in our DFT code, with a search for lower electronic states, 4 runs (78 to 83 atoms): 53 to 121 s each on 16 vCPUs (AMD EPYC, Intel Xeon).", "RPBE single point on a slab in our DFT code, with a search for lower electronic states, 4 runs (78 to 83 atoms): 61 to 86 s each on 16 vCPUs (AMD EPYC, Intel Xeon).", "rev-vdW-DF2 force constants of an adsorbate by finite differences in our DFT code (83 atoms): 625 s on 16 vCPUs (Intel Xeon).", "rev-vdW-DF2 relaxation with a molecule's height held in our DFT code, with the learned potential PET-MAD choosing the steps, 2 runs (83 atoms): 235 to 332 s each on 16 vCPUs (AMD EPYC, Intel Xeon)."]}